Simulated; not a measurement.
{"formula": "SrClF", "space_group": "P4/nmm", "property": "the elastic constants, and the bulk, shear and Young's moduli", "method": {"name": "small strains, starting from the crystal as relaxed in AM05", "program": "VASP 6.6.1", "run_in": "AM05", "as_run": ["VASP strained the relaxed crystal, in AM05."], "in_general": "The cell is strained slightly along each independent direction, its atoms are relaxed, and the elastic constants are read from the stresses, in the ground state's own method and magnetic order. The moduli are Hill's means for a dense polycrystal at 0 K. They say how a perfect crystal gives at first, and nothing of when it yields or breaks. Our DFT code, VASP or ABINIT gives the forces and stresses, and our own scripts fit the constants to them. Outside our DFT code they also relax the atoms, and they correct VASP's stress for its cutoff."}, "notes": ["VASP strained the relaxed crystal, in AM05."], "values": {"bulk_modulus_in_GPa": 49, "shear_modulus_in_GPa": 24, "Young's_modulus_in_GPa": 62}, "structure": {"origin_choice": 2, "cell": {"a": 4.116, "c": 6.98}, "sites": [["Sr", "2c", 0.25, 0.25, 0.2002], ["Cl", "2c", 0.25, 0.25, 0.6441], ["F", "2a", 0.75, 0.25, 0]], "relaxed_in": "AM05", "starting_structure": "a measured one from the Crystallography Open Database"}, "notes_on_the_results": {"notes": ["Elastic constants in GPa (atoms relaxed under strains of about 1%, x along a and y in the plane of a and b): C₁₁ = 85.5, C₁₂ = 25.4, C₁₃ = 37.7, C₃₃ = 66.9, C₄₄ = 25.5, C₆₆ = 27.3.", "A polycrystal, by Hill's mean: bulk modulus 48.8 GPa, shear modulus 24.2 GPa, Young's modulus 62.2 GPa, Poisson's ratio 0.29."]}, "run_times": {"this_calculation": ["The learned potential PET-OMat, finite-difference Hessian to precondition DFT's relaxation, 4 runs (6 atoms): 6 s each on 4 vCPUs (AMD EPYC), summing to 24 s.", "VASP, AM05 relaxation in a fixed cell for the elastic constants, 4 runs (6 atoms, 150 k-points): from 43 s (2 steps) to 77 s (3 steps) on 16 vCPUs (AMD EPYC), summing to 3.7 min.", "Together these used 61 vCPU-minutes."]}}